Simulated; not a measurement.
{"film": "amorphous In–Ga–Zn oxide (In:Ga:Zn = 2:1:1)", "defect": "one H in an oxygen vacancy", "method": "Plane-wave PAW DFT in VASP 6.6.1, with the potentials In_d, Ga_d_GW, Zn, O and H, at 450 eV, in a periodic amorphous cell of about 72 metal atoms, made self-consistent at the one k-point (¼, ¼, ¼). Each run begins with a rough one in PBEsol, which in a charged cell gives a BRMIX warning, as it starts from neutral atoms. Every run is a single point at a structure that r²SCAN relaxed in our DFT code, in a cell that a learned potential had quenched. A defect's structure is a minimum from a search about one site. It needn't be the lowest there, nor its charge the stable one. The cell has one defect for about 100 O, and a uniform background cancels any charge. Its O are matched to the perfect film's by the least movement, which also names any vacant site, and a distance from the defect is from the nearest of that site and its H. r²SCAN and LAK are meta-GGAs, and HSE06 is a screened hybrid. A quadrupole coupling, as NMR sees it, is C_Q = eQV_zz/h, where V_zz is the largest principal value in size of the electric field gradient at the nucleus, with the atoms at rest and no spin. η is that tensor's asymmetry, from 0 to 1, and near 1 the sign of C_Q means little. Q is 2.85783 for ²H, −25.58 for ¹⁷O, 772 for ¹¹⁵In, 107 for ⁷¹Ga and 122 for ⁶⁷Zn, in mb (Pyykkö, Mol. Phys. 116, 1328, 2018), the last good to 8%. The cores are frozen, so their polarisation is left out. The atoms described are any H, any hydroxyl's O, the nearest metal to any H on metal and, where electrons are trapped, the nearby metal or pair of metals whose spheres gain most s electrons in r²SCAN. Beside an H, those must also match the metals that hold the electrons in our DFT code. If that leaves no O or no metal, the most changed one is added, which is that within 4 Å whose 1s level the defect moves most, up or down. In, Ga and Zn count as bonded to O within 2.65, 2.35 and 2.5 Å, and to H within 2.45, 2.2 and 2.25, and H to O within 1.3.", "film's_making": "The film is modelled by 8 cubic, periodic and stoichiometric cells of 171 atoms, with no surface and no hydrogen of their own. A learned potential cooled each from a melt, at 10 K/ps from 1,900 to 700 K, at no pressure. r²SCAN relaxed the cells to zero pressure, though a cube keeps a shear stress of about 1 GPa, and aged them: it put a vacancy (neutral, and +2) or a proton at each O, or a hydride beside each metal atom, relaxed, undid that and relaxed again, and kept any form that was over 0.04 eV lower with no O–O or metal–metal bond. A wider search can still find lower ones. A sputtered or ALD film isn't made so, and its structure may differ.", "known_errors": "Against PySCF's r²SCAN with all electrons in 11 small molecules, the gradients at In, Ga and Zn were on average 10 to 12% too small with the usual potentials, and 2 to 4% with semicore ones, which free the next s and p shells. With either they were about 4% too small at O, and 3% too large at H. In four cells of amorphous InGaZnO₄, semicore potentials raised In's by 10%, Ga's by 9% and Zn's by 4%. No value here is corrected for that. In five defects' cells with the usual potentials, a cutoff of 600 eV or four k-points moved an element's in r²SCAN by under 1% on average. No larger cell was tried, and no second code has repeated a film.", "lab_check": "Against seven measured couplings of Zn, Ga and O in crystalline oxides and hydroxides, r²SCAN's median miss was 20%, which misses our bar of 15%, LAK's 20% and HSE06's 18%. r²SCAN's were 20 to 26% too small at three Ga, 43% at the one Zn, and up to 17% too large at three O. With semicore potentials, which we tried afterwards, its median miss was 18%. We found none at In or H, or in a film.", "series": "Quadrupole couplings: single H atoms in oxygen vacancies in amorphous In–Ga–Zn oxide (In:Ga:Zn = 2:1:1)", "cell": {"name": "cell 4, site 132", "atoms_with_no_defect": "In36 Ga18 Zn18 O99", "side_Å": 13.0, "film's_density_g/cm³": 6.1}, "charge": "−1", "hydrogen_is": "H on metal", "metals_about_the_vacant_site_in_the_perfect_film": "InGaZn2", "atoms_within_4_Å_of_the_defect_or_described_below,_by_their_numbers_in_this_cell,_xyz_in_Å": "the vacant site: -0.34 -0.27 -0.42; H 170: 0.00 0.00 0.00; Zn 57: -0.86 0.82 1.14; In 10: 1.18 -0.34 -1.35; Zn 67: -1.87 0.84 -1.71; O 168: -0.16 -2.16 -1.87; O 165: -0.17 0.81 -2.65; O 120: -2.56 0.93 0.07; O 163: 0.13 -2.37 1.06; Ga 38: -0.94 -2.88 -0.36; O 78: 0.40 2.12 1.88; O 134: 2.09 1.70 -1.17; O 93: -2.63 -1.02 -2.13; O 135: -2.50 -2.15 0.54; O 157: 2.91 -0.92 -0.01; O 143: -1.43 -0.10 2.82; In 2: 2.18 -2.22 1.49; O 132: 1.91 -0.58 2.84; Ga 44: -1.48 -2.13 -3.16; Zn 59: 0.76 2.43 -2.42; In 30: -3.94 -0.75 -0.11; O 116: 2.46 -1.40 -2.54; In 25: 1.90 3.13 0.47; Zn 66: 1.90 1.31 2.88; Ga 43: -2.57 -1.76 2.38; O 169: 3.20 1.80 1.45; O 125: -1.77 3.41 1.00; In 26: 0.22 -1.28 3.76", "about_this_form": ["A wider search in r²SCAN has since found a lower form at this site and charge.", "In r²SCAN this form's highest filled level lies over the conduction edge or within 0.3 eV of it, so in a larger cell the band may take its electrons.", "Its H is bonded as at charge +1, and metals nearby trap the two further electrons. Except in Ga-rich films with no In, such forms nearly always lie over their site's form at +1 in HSE06, even with the Fermi level at the conduction edge."], "nuclei": [{"nucleus": "²H of atom 170", "is": "an H on metal", "neighbours_(and_how_many_O_each_metal_has)": "Zn at 1.65 Å (3 O), In at 1.82 Å (5 O); nearest O at 2.60 and 2.73 Å", "C_Q_MHz": {"r²SCAN": 0.093, "LAK": 0.095, "HSE06": 0.096}, "η": {"r²SCAN": 0.01, "LAK": 0.01, "HSE06": 0.01}}, {"nucleus": "¹⁷O of atom 168", "is": "the most changed O within 4 Å", "neighbours_(and_how_many_O_each_metal_has)": "Ga at 1.84 Å (3 O), Ga at 1.85 Å (4 O), In at 2.32 Å (5 O)", "from_the_defect_Å": 2.38, "in_the_perfect_film": "Ga at 1.87 Å (4 O), Ga at 1.89 Å (4 O), Zn at 2.05 Å (4 O)", "moved_from_there_Å": 1.28, "in_the_perfect_film_in_r²SCAN": {"C_Q_MHz": 4.68, "η": 0.51}, "C_Q_MHz": {"r²SCAN": 4.27, "LAK": 4.05, "HSE06": 4.42}, "η": {"r²SCAN": 0.45, "LAK": 0.49, "HSE06": 0.48}}, {"nucleus": "⁶⁷Zn of atom 57", "is": "the nearest metal to an H on metal", "neighbours": "O at 1.95, 2.00 and 2.01 Å; H at 1.65 Å; nearest metal Zn at 3.02 Å", "from_the_defect_Å": 1.65, "in_the_perfect_film": "O at 1.95, 2.00, 2.03 and 2.03 Å; nearest metal Zn at 2.90 Å", "moved_from_there_Å": 0.12, "in_the_perfect_film_in_r²SCAN": {"C_Q_MHz": -19.2, "η": 0.71}, "C_Q_MHz": {"r²SCAN": 19.6, "LAK": 19.9, "HSE06": 20.0}, "η": {"r²SCAN": 0.67, "LAK": 0.66, "HSE06": 0.69}}, {"nucleus": "⁷¹Ga of atom 38", "is": "a metal with a share of the trapped electrons", "neighbours": "O at 1.84, 1.86 and 1.94 Å; nearest metal Ga at 2.47 Å", "from_the_defect_Å": 2.68, "in_the_perfect_film": "O at 1.82, 1.83, 1.87 and 1.87 Å; nearest metal Ga at 2.98 Å", "moved_from_there_Å": 0.84, "s_electrons_gained_in_r²SCAN": 0.11, "in_the_perfect_film_in_r²SCAN": {"C_Q_MHz": 9.6, "η": 0.35}, "C_Q_MHz": {"r²SCAN": 24.0, "LAK": 24.8, "HSE06": 25.1}, "η": {"r²SCAN": 0.33, "LAK": 0.43, "HSE06": 0.38}}], "other_atoms_within_4_Å": {"columns": "the atom (and its neighbours), its distance from the defect in Å, C_Q in MHz in the perfect film in r²SCAN, the same here in r²SCAN, LAK and HSE06, and η here in r²SCAN", "rows": ["In 10 (5 O and 1 H, was 5 O) 1.78 186 -305 -303 -317 0.25", "Zn 67 (4 O, was 5 O) 2.29 21.5 -22.6 -22.9 -23.8 0.77", "O 165 (In2Zn2) 2.49 -1.99 -1.63 -1.50 -1.78 0.73", "O 120 (In2Zn2) 2.57 3.03 2.17 2.11 2.23 0.32", "O 163 (In2Ga) 2.60 3.66 -3.49 -3.30 -3.56 0.91", "O 78 (In2Zn2) 2.86 2.37 2.33 2.25 2.42 0.67", "O 134 (In3Zn) 2.94 -2.55 -2.22 -2.19 -2.34 0.46", "O 93 (In2GaZn, was InGaZn) 2.95 3.64 2.87 2.66 3.05 0.54", "O 135 (In2Ga2, was InGa2) 3.02 3.95 3.50 3.27 3.63 0.86", "O 157 (In3Ga) 3.05 2.87 -2.86 -2.65 -3.02 0.60", "O 143 (In2GaZn) 3.17 -1.19 -1.48 -1.31 -1.67 0.56", "In 2 (6 O) 3.45 156 -137 -138 -143 0.74", "O 132 (In2Zn) 3.47 4.03 4.43 4.04 4.70 0.11", "Ga 44 (4 O) 3.50 13.4 23.6 23.7 24.4 0.69", "Zn 59 (4 O) 3.51 -23.8 22.7 23.1 23.1 0.80", "In 30 (6 O, was 5 O) 3.65 270 191 187 201 0.51", "O 116 (InGa2) 3.68 4.64 3.56 3.36 3.70 0.71", "In 25 (6 O) 3.69 -277 -332 -330 -350 0.66", "Zn 66 (4 O) 3.69 16.1 17.4 17.7 17.9 0.77", "Ga 43 (5 O) 3.88 15.0 -13.4 -13.6 -13.9 0.72", "O 169 (In2GaZn) 3.95 0.44 0.62 -0.64 0.65 0.95", "O 125 (In3) 3.97 4.25 4.90 4.56 5.16 0.49", "In 26 (5 O) 3.97 -285 -284 -282 -301 0.65"]}, "run_times": ["r²SCAN ground state, with core levels and field gradients, in VASP, 2 runs (171 atoms): 727 to 772 s each on 16 vCPUs (AMD EPYC).", "LAK ground state, with core levels and field gradients, in VASP (171 atoms): 613 s on 16 vCPUs (AMD EPYC).", "HSE06 ground state, with core levels and field gradients, in VASP (171 atoms): 3,718 s on 16 vCPUs (AMD EPYC)."]}